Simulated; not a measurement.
{"formula": "Sr2CaBiN", "space_group": "P4/mmm", "property": "band gap under pressure", "method": {"name": "r²SCAN+rVV10, from cells of slightly less and more volume with the shape and atoms relaxed, at 0 K", "program": "dft", "known_error": "In our tests of r²SCAN on nine mostly stiff crystals without moments, the gap's dE/d ln V was on average 1.0 eV from the measured one and its dE/dP 7 meV per GPa, though a soft crystal's error per GPa can be many times that."}, "notes": ["The remaining notes are on the crystal's structure and ground state.", "The ground state's two gaps alone don't show whether spin–orbit coupling has inverted the bands.", "Without spin–orbit coupling, the gap in r²SCAN+rVV10 of a compound of Pb, Bi or Po can be far wider than the real one, as it is in PbTe and Bi₂Te₃.", "With spin–orbit coupling a gap in r²SCAN+rVV10 is usually too narrow, unless the bands are inverted, so it needn't be nearer the real one than the gap without."], "caution": "Some of these results are doubtful; see the notes after them.", "values": {"gap_slope_with_pressure_meV_per_GPa": -15.8, "gap_slope_with_log_volume_eV": 0.83, "least_direct_gap_slope_with_log_volume_eV": 0.83, "hydrostatic_bulk_modulus_GPa": 52.7}, "structure": {"cell": {"a": 5.196, "c": 4.903}, "sites": [["Sr", "2e", 0, 0.5, 0.5], ["Ca", "1a", 0, 0, 0], ["Bi", "1c", 0.5, 0.5, 0], ["N", "1b", 0, 0, 0.5]], "relaxed_in": "r²SCAN+rVV10", "starting_structure": "a calculated one from the Alexandria database"}, "ground_state": {"method": "r²SCAN+rVV10", "program": "dft", "energy_above_hull_meV_per_atom": 16, "band_gap_eV": 0.37, "band_gap_with_spin_orbit_eV": 0.07, "magnetic_order": "none"}, "notes_on_the_results": {"notes": ["With 1% less and more volume (steps of 0.01 in ln V), and the shape and atoms relaxed, the pressure changes by +0.54 and −0.52 GPa, which is a bulk modulus of 52.7 GPa. Each 1% of volume changes a by 0.35% and c by 0.31%.", "The r²SCAN+rVV10 gap changes by −9 meV when squeezed and by +8 meV when stretched, so dE/d ln V is 0.83 eV and dE/dP is −15.8 meV per GPa.", "The gap stays direct, so the least direct gap has nearly the same slope.", "A slope of under 1 eV in the volume is within the method's error, so even its sign is unsure.", "Spin–orbit coupling more than halves the gap in r²SCAN+rVV10, so these values, which leave it out, may be far off."]}, "run_times": {"this_property": ["r²SCAN+rVV10 relaxation in a fixed cell, 5 runs (5 atoms, 288 k-points, 1 step): 9 to 11 s each on 4 vCPUs (AMD EPYC), summing to 49 s.", "r²SCAN+rVV10 single point with band energies, 3 runs (5 atoms, 180 k-points, bands at 24 k-points): 8 s each on 4 vCPUs (AMD EPYC), summing to 24 s.", "Together these used 4.9 vCPU-minutes."]}}